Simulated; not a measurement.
{"formula": "LaNiIn5", "space_group": "P4/mmm", "property": "relaxed structure and formation energy", "method": {"name": "r²SCAN", "program": "dft", "known_error": "On alloys and other crystals with few anions or none in our tests, it missed measured formation enthalpies by 0.05 eV per atom and volumes by 1.5% on average. Its competing phases and elements may have used any of our builds. Put on one zero, their energies agreed within 0.13 meV per atom in nine of ten, but about one magnetic run in fifty ended in another state."}, "notes": ["A learned potential took the relaxation's first steps, and DFT finished it. No distortion of lower symmetry was looked for, except any that an order of spins or orbitals brings, so the crystal may be unstable against one.", "The hull is built from a list of measured and predicted phases of these elements, in the same method. Most of those were relaxed by a learned potential and then loosely by DFT, which in a few left the potential's cell as it was.", "In our tests the cohesive energies of 22 transition metals missed by 0.4 eV per atom on average, and a compound carries its elements' errors in proportion.", "The states at the Fermi level are averaged over about 0.1 eV.", "A label such as In1 counts that element's sites, in the structure's order.", "The formation energy is relative to double hcp La, ferromagnetic fcc Ni and tetragonal In.", "Our list of phases has no other structure of this formula, so none was compared."], "structure": {"cell": {"a": 4.659, "c": 7.648}, "sites": [["La", "1a", 0, 0, 0], ["Ni", "1b", 0, 0, 0.5], ["In", "1c", 0.5, 0.5, 0], ["In", "4i", 0, 0.5, 0.3115]], "relaxed_in": "r²SCAN", "before_relaxation": {"source": "a calculated one from the Alexandria database", "space_group": "P4/mmm", "cell": {"a": 4.706, "c": 7.69}, "sites": [["La", "1a", 0, 0, 0], ["Ni", "1b", 0, 0, 0.5], ["In", "1c", 0.5, 0.5, 0], ["In", "4i", 0, 0.5, 0.3094]]}}, "values": {"formation_energy_eV_per_atom": -0.423, "energy_above_hull_meV_per_atom": 4, "cohesive_energy_eV_per_atom": 3.36, "band_gap_eV": 0.0, "states_at_fermi_level_per_eV_per_atom": 0.48, "unenhanced_sommerfeld_coefficient_mJ_per_K2_per_mol_of_atoms": 1.13, "density_g_per_cm3": 7.72, "volume_Å3_per_atom": 23.71, "magnetic_order": "none", "dimensions_of_bonding": 3, "is_polar": false, "nearest_neighbours_Å": {"Ni–In": 2.74, "La–In": 3.29}, "neighbours": {"La": "12 In (4 at 3.29 and 8 at 3.33 Å)", "Ni": "8 In at 2.74 Å [cube]", "In1": "4 La at 3.29 Å and 8 In at 3.33 Å [cuboctahedron]", "In2": "2 Ni at 2.74 Å, 7 In (1 at 2.88, 4 at 3.29 and 2 at 3.33 Å) and 2 La at 3.33 Å"}, "shortest_distances_of_other_pairs_Å": {"La–Ni": 3.82}, "lowest_mixture_of_other_formulas": [{"formula": "LaNiIn4", "space_group": "Cmcm", "share_of_atoms": 0.659, "formation_energy_eV_per_atom": -0.494, "structure_is_from": "the Materials Project"}, {"formula": "LaIn6", "space_group": "P4/nbm", "share_of_atoms": 0.231, "formation_energy_eV_per_atom": -0.353, "structure_is_by_analogy": true}, {"formula": "Ni3In7", "space_group": "Im-3m", "share_of_atoms": 0.11, "formation_energy_eV_per_atom": -0.183, "structure_is_from": "the Materials Project"}], "energy_above_that_mixture_meV_per_atom": 4}, "notes_on_the_results": {"notes": ["The relaxed crystal is itself among the listed phases, one built by analogy with a form of LaCoIn₅.", "No lower state came from starting with parallel or opposed spins."]}, "run_times": {"relaxation_and_ground_state": ["The learned potential PET-OMat, first guess at the structure, which DFT may not use (7 atoms): 13 s on 4 vCPUs (AMD EPYC).", "r²SCAN single point, 10 runs: from 6 s (7 atoms, 192 k-points, light settings) to 27 s (14 atoms, 96 k-points, spin-polarised, light settings) on 4 vCPUs (AMD EPYC), summing to 2.6 min.", "r²SCAN relaxation (7 atoms, 216 k-points, 5 steps): 18 s on 4 vCPUs (AMD EPYC).", "r²SCAN single point with band energies (7 atoms, 294 k-points, bands at 138 k-points): 20 s on 4 vCPUs (AMD EPYC).", "Together these used 14 vCPU-minutes."]}}